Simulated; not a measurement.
{"formula": "La3Pd7Au2", "space_group": "R-3m", "property": "plasma frequency and Fermi velocity", "method": {"name": "r²SCAN", "program": "The DFT code and BoltzTraP2 26.3.1", "known_error": "In our tests on 28 metals, its plasma frequencies missed the measured ones by 13% in the median and were mostly too high, most of all in the magnets Fe and FeSn, at 1.7 and 2.6 times the measured."}, "notes": ["BoltzTraP2 interpolated the bands from 663 irreducible k-points. The sums over the Fermi surface are at 300 K, without spin–orbit coupling. The plasma frequency is Drude's, unscreened. All electrons are taken to have one mean free path λ, which isn't calculated. Correlations that make electrons heavier are left out."], "structure": {"cell": {"a": 5.502, "c": 27.059}, "sites": [["La", "3a", 0, 0, 0], ["La", "6c", 0, 0, 0.1382], ["Pd", "3b", 0, 0, 0.5], ["Pd", "18h", 0.1653, 0.8347, 0.2484], ["Au", "6c", 0, 0, 0.3334]], "relaxed_in": "r²SCAN", "starting_structure": "a calculated one from the Alexandria database"}, "values": {"plasma_frequency_eV": 2.61, "rms_fermi_velocity_1e5_m_per_s": 3.07, "resistivity_times_mean_free_path_1e-16_ohm_m2": 24.3, "lowest_plasma_frequency_eV": 2.1, "highest_plasma_frequency_eV": 3.4, "resistivity_times_mean_free_path_along_best_axis_1e-16_ohm_m2": 14.8, "resistivity_times_mean_free_path_along_worst_axis_1e-16_ohm_m2": 35.8}, "ground_state": {"method": "r²SCAN", "program": "dft", "energy_above_hull_meV_per_atom": 47, "magnetic_order": "none"}, "notes_on_the_results": {"notes": ["The plasma frequency is 2.10 eV in the ab plane and 3.40 along c, with a root mean square of 2.61. On their own k-mesh, these sums have 0.55 states per eV and atom at the Fermi level.", "The resistivity times λ is 35.8 × 10⁻¹⁶ Ω m² in the ab plane and 14.8 along c, with a harmonic mean of 24.3."]}, "run_times": {"this_property": ["r²SCAN single point with band energies (12 atoms, 196 k-points, bands at 42 k-points): 46 s on 4 vCPUs (Intel Xeon).", "r²SCAN single point with band energies, 6 runs (12 atoms, 196 k-points): from 18 s (bands at 98 k-points) to 60 s (bands at 320 k-points) on 16 vCPUs (Intel Xeon), summing to 4.5 min.", "BoltzTraP2, band interpolation and Boltzmann transport, 4 runs (12 atoms, 7 bands): from 3 s (42 irreducible k-points) to 4 s (663 irreducible k-points) on 4 vCPUs (AMD EPYC), summing to 15 s.", "Together these used 76 vCPU-minutes."]}}